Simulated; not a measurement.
{"formula": "Na2LiCdF6", "space_group": "P2_1/c", "property": "relaxed structure and formation energy", "method": {"name": "r²SCAN", "program": "dft", "known_error": "On oxides and halides in our tests, it missed measured formation enthalpies by 0.07 eV per atom and volumes by 1% on average. Its competing phases and elements may have used any of our builds. Put on one zero, their energies agreed within 0.13 meV per atom in nine of ten, but about one magnetic run in fifty ended in another state."}, "notes": ["A learned potential took the relaxation's first steps, and DFT finished it. No distortion of lower symmetry was looked for, except any that an order of spins or orbitals brings, so the crystal may be unstable against one.", "The hull is built from a list of measured and predicted phases of these elements, in the same method. Most of those were relaxed by a learned potential and then loosely by DFT, which in a few left the potential's cell as it was.", "A label such as F1 counts that element's sites, in the structure's order.", "The formation energy is relative to bcc Na, bcc Li, hcp Cd and F₂ molecules.", "Our list of phases has no other structure of this formula, so none was compared.", "By the formula's charges, its anions' p bands have holes, which r²SCAN tends to spread too far. A real crystal would probably trap those, on single anions or between two, and so have a wider gap.", "r²SCAN can choose the wrong magnetic order, or give one to a crystal that really has none."], "caution": "Some of these results are doubtful; see the notes after them.", "values": {"formation_energy_eV_per_atom": -2.518, "energy_above_hull_meV_per_atom": 50, "cohesive_energy_eV_per_atom": 3.53, "band_gap_eV": 0.08, "gap_is_direct": false, "least_direct_gap_eV": 0.14, "density_g_per_cm3": 3.82, "volume_Å3_per_atom": 12.14, "magnetic_order": "ferromagnetic", "kind_of_order_is_decided_in_this_method": false, "net_moment_μB_per_formula_unit": 1.0, "dimensions_of_bonding": 3, "is_polar": false, "nearest_neighbours_Å": {"Li–F": 1.91, "Cd–F": 2.09, "Na–F": 2.28}, "neighbours": {"Na": "7 F at 2.28 to 2.66 Å [1 more F at 3.14 Å]", "Li": "6 F (2 at 1.91, 2 at 2.05 and 2 at 2.15 Å) [LiF₆ octahedron, uneven bonds, angles 84 to 96°]", "Cd": "6 F (2 at 2.09, 2 at 2.10 and 2 at 2.21 Å) [CdF₆ octahedron, angles 87 to 93°]", "F1": "1 Li at 1.91 Å, 1 Cd at 2.21 Å and 3 Na (1 at 2.28, 1 at 2.52 and 1 at 2.66 Å)", "F2": "1 Li at 2.05 Å, 1 Cd at 2.10 Å and 2 Na at 2.28 and 2.42 Å", "F3": "1 Cd at 2.09 Å, 1 Li at 2.15 Å and 2 Na at 2.32 and 2.33 Å"}, "shortest_distances_of_other_pairs_Å": {"Na–Li": 3.07, "Na–Cd": 3.25, "Na–Na": 3.7, "Li–Cd": 3.93}, "lowest_mixture_of_other_formulas": [{"formula": "NaF", "space_group": "Fm-3m", "share_of_atoms": 0.4, "formation_energy_eV_per_atom": -2.951, "structure_is_from": "the Materials Project"}, {"formula": "CdF2", "space_group": "Fm-3m", "share_of_atoms": 0.3, "formation_energy_eV_per_atom": -2.495, "structure_is_from": "the Materials Project"}, {"formula": "LiF", "space_group": "Fm-3m", "share_of_atoms": 0.2, "formation_energy_eV_per_atom": -3.171, "structure_is_from": "the Materials Project"}, {"formula": "F2", "space_group": "C2/c", "share_of_atoms": 0.1, "formation_energy_eV_per_atom": -0.048, "structure_is_from": "the Materials Project"}], "energy_above_that_mixture_meV_per_atom": 50}, "structure": {"cell": {"a": 5.532, "b": 5.592, "c": 9.299, "beta": 122.41}, "sites": [["Na", "4e", 0.2028, 0.0602, 0.7332], ["Li", "2a", 0, 0, 0], ["Cd", "2d", 0.5, 0, 0.5], ["F", "4e", 0.1246, 0.2187, 0.4415], ["F", "4e", 0.2274, 0.7019, 0.4284], ["F", "4e", 0.3783, 0.0584, 0.2481]], "relaxed_in": "r²SCAN", "before_relaxation": {"source": "a calculated one from the Alexandria database", "space_group": "P2_1/c", "cell": {"a": 5.589, "b": 5.75, "c": 9.661, "beta": 123.31}, "sites": [["Na", "4e", 0.2175, 0.0606, 0.7423], ["Li", "2a", 0, 0, 0], ["Cd", "2d", 0.5, 0, 0.5], ["F", "4e", 0.1266, 0.2109, 0.438], ["F", "4e", 0.2236, 0.6969, 0.4302], ["F", "4e", 0.3719, 0.0555, 0.2454]]}}, "notes_on_the_results": {"notes": ["Through its 7 F, Na shares a face with 1 Li, edges with 3 Na, 1 Li and 3 Cd, and corners with 4 Na, 2 Li and 1 Cd. Through its 6 F, Li shares faces with 2 Na, edges with 2 Na, and corners with 4 Na and 6 Cd. Through its 6 F, Cd shares edges with 6 Na, and corners with 2 Na and 6 Li.", "The magnetic order is undecided, since the lowest states are too close to rank with confidence.", "The band gap is indirect, from Γ to a point near k = (0.09, 0.31, 0.32). Both edges of the gap belong to the minority spin. The least direct gap within one spin lies at a point near k = (0.18, 0.14, 0.23). Here k is in the reciprocal axes of the conventional cell."]}, "run_times": {"relaxation_and_ground_state": ["The learned potential PET-MAD, first guess at the structure, which DFT may not use (20 atoms): 16 s on 4 vCPUs (AMD EPYC).", "r²SCAN single point (20 atoms, 36 k-points, spin-polarised): 26 s on 4 vCPUs (Intel Xeon).", "r²SCAN single point, 16 runs: from 8 s (20 atoms, 120 k-points, spin-polarised, light settings) to 1.8 min (40 atoms, 200 k-points, spin-polarised) on 16 vCPUs (Intel Xeon), summing to 8.6 min.", "r²SCAN relaxation (20 atoms, 168 k-points, spin-polarised, 10 steps): 53 s on 16 vCPUs (Intel Xeon).", "r²SCAN single point with band energies, 2 runs (20 atoms, 400 k-points, spin-polarised): 61 s (bands at 55 k-points) and 94 s (bands at 273 k-points) on 16 vCPUs (Intel Xeon).", "Together these used 3.3 vCPU-hours."]}}